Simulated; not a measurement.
{"formula": "SrZrF6", "space_group": "Cmme", "property": "point defect", "of": {"defect": "Sr on Zr's site"}, "method": {"name": "r²SCAN supercell at one k-point, searched from several starting structures in PBEsol, corrected for its size, and set against HSE06's band edges", "program": "VASP 6.6.1, with our DFT code for the band edges and the permittivity, and pydefect 0.10.1 for the correction"}, "notes": ["Charges from +2 to −2 were calculated, in a supercell of 96 atoms whose images lie 10.7 Å apart. There, at one mean-value k-point, away from Γ, VASP relaxed 19 defect structures with PBEsol, and then, with r²SCAN, the best at each charge that the defect held. A relaxation stops, often at its first step in the second functional, once it is predicted to gain under 4 meV more in the first or 8 meV in the second, and that gain is counted. One that runs out of steps may have up to 50 meV left. The size correction (after Kumagai and Oba) uses a static permittivity of 8.4 to 14.4 by axis.", "Only the nearest neighbours are listed, so longer bonds may be left out.", "The remaining notes are on the crystal's structure and ground state.", "The gap of a halide in r²SCAN is typically 25 to 35% too narrow, by our tests."], "caution": "Some of these results are doubtful; see the notes after them.", "values": {"stable_charges": null, "transition_levels": null, "formation_energy_with_fermi_level_at_valence_band_top_eV": null, "formation_energy_with_fermi_level_in_mid_gap_eV": null}, "structure": {"cell": {"a": 7.55, "b": 10.946, "c": 5.332}, "sites": [["Sr", "4g", 0, 0.25, 0.4531], ["Zr", "4a", 0.25, 0, 0], ["F", "8m", 0, 0.0764, 0.1543], ["F", "16o", 0.1888, 0.1281, 0.7385]], "relaxed_in": "r²SCAN", "starting_structure": "a calculated one from the Materials Project"}, "ground_state": {"method": "r²SCAN", "program": "our DFT code", "energy_above_hull_meV_per_atom": 0, "magnetic_order": "none"}, "notes_on_the_results": {"notes": ["The band edges are HSE06's, by our DFT code, 8.7 eV apart. Aligned by the mean electrostatic potential, HSE06's valence-band top lies 1.05 eV below r²SCAN's, and its conduction-band bottom 0.50 eV above r²SCAN's, whose gap is 7.17 eV with the supercell's settings. Unless it is said below, a deep level stays put while those edges move, so its depth changes by that edge's shift.", "The defect's levels aren't settled, since at a charge of 0 a run didn't finish or didn't settle, and at a charge of +2 the whole cell rearranged. Started from the same rearrangement, the perfect supercell gains nothing that matters in PBEsol, so the rearrangement is the defect's own, and reaches too far for this cell.", "The study goes on without counting those runs of the defect, so none of the numbers below is settled. That leaves no calculated state at a charge of +2, though one there may be stable. It may lie far lower, so any formation energy below may be far too high, and any charge beyond those that were calculated is a guess. As the Fermi level rises through the gap, the defect's charge goes from 0 to −1, then −2. (0/−1) isn't settled: at a charge of 0, a state that holds its hole may be missing. (−1/−2) lies 3.42 eV above the valence-band top and 5.30 eV below the conduction-band bottom: its hole traps itself on a pair of F that were 2.56 Å apart. That comes from the closed shell's own orbital, counted from the band edge, which avoids the self-interaction that spreads such a carrier. This level moves with that edge, so HSE06's shift is no part of its depth. It isn't known whether the defect can turn positive.", "At a charge of −2, it has 8 F at 2.39 to 2.49 Å, where Zr had 8 F at 2.03 to 2.22 Å. At a charge of −1 the defect has the trapped hole. It is shared by two F, which close from 2.56 to 1.96 Å and hold 60% and 36% of its orbital.", "Formation energy, not settled: −0.28 eV with the Fermi level in mid-gap (4.80 eV or less at the valence-band top and −9.00 eV at the conduction-band bottom), under the conditions of growth that favour the defect most, with chemical potentials, counted from the elements at 0 K, of −10.73 eV for Sr and −16.04 eV for Zr, in equilibrium with F₂ gas at 1000 K and 1 bar and solid Sr₅Zr₃F₂₂ from the Materials Project. Under the conditions that favour it least, it costs 8.28 eV more. Where the energy is below zero, the defect would form until it had moved the Fermi level.", "At a charge of −1 the defect can capture an electron from the conduction-band bottom, which frees 5.30 eV. Its luminescence isn't settled, since its levels aren't, so these numbers are only for information. The atoms then move, by 5.9 amu^½ Å in mass-weighted distance, and give 2.46 eV to phonons, so the emission peaks at 2.84 eV. Of that relaxation, 0.53 eV is the correction for the cell's size, mostly for the ions' polarisation beyond it. The motion and its forces are only those within the cell. By the forces that set off that motion, the phonons' mean energy is 56 meV, and so the Huang–Rhys factor is 44. That makes the band 0.87 eV wide at half its height in the cold, and 0.98 eV at 300 K. The two states' parabolas cross 0.82 eV up, which is the classical barrier to capture without light. Any error in HSE06's gap passes into these energies.", "At a charge of 0 at least one starting structure didn't settle, or rearranged the whole cell, and is left out.", "These further numbers aren't settled. States at a charge of +1 and 0 aren't counted, since this method can't put a further, loosely held hole on the same footing as the trapped first one. A state at a charge of +2 isn't counted, since the whole cell rearranged. If they are counted, then by r²SCAN's own states, at +2, +1, 0, −1 and −2, without the trapped one, (+1/0) lies 0.96 eV above the valence-band top, (0/−1) lies 1.43 eV above the valence-band top and the uncounted state at a charge of +2 misses being stable by 1.43 eV. A carrier in a wide orbital is counted from its band edge there, and moves with it from r²SCAN to HSE06. The energy of so spread a hole depends on the cell. At its one k-point, the perfect crystal's highest filled level lies 0.05 eV below the valence-band top."], "on_the_method": {"known_error": "This sort of defect wasn't checked systematically, but donors' levels deeper than 0.1 eV were 0.4 eV from measured ones on average, and anion vacancies' 0.6 eV; formation energies were 0.5 eV off for Schottky and Frenkel pairs, nearly all in halides, and a like calculation of neutral oxygen vacancies was 0.8 eV off."}}, "run_times": {"this_property": ["Our DFT code, r²SCAN single point (16 atoms, 54 k-points): 13 s on 4 vCPUs (Intel Xeon).", "Our DFT code, HSE06 single point with band energies (16 atoms, 36 k-points, bands at 1 k-point): 53 s on 16 vCPUs (Intel Xeon).", "Our DFT code, r²SCAN single point with band energies (16 atoms, 90 k-points, bands at 4 k-points): 15 s on 4 vCPUs (Intel Xeon).", "Our DFT code, r²SCAN DFPT Γ-point phonons, permittivity and Born charges with their ground state (16 atoms, 54 k-points, further k-points of its own for the field's response): 24 s on 16 vCPUs (AMD EPYC).", "pydefect, finite-size charge corrections, 29 runs: 2 to 4 s each on 4 vCPUs, summing to 77 s.", "Its runs, timed or not, include those on the perfect crystal, and any on an element, but not those behind its hull of competing phases."]}}